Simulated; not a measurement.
{"formula": "BaYbFe4O7", "space_group": "P2_1", "property": "band gap and magnetic moments under pressure", "method": {"name": "r²SCAN+U (U = 2.5 eV on Fe), from cells of slightly less and more volume with the shape and atoms relaxed, at 0 K", "program": "dft", "known_error": "In our tests of r²SCAN on nine mostly stiff crystals without moments, the gap's dE/d ln V was on average 1.0 eV from the measured one and its dE/dP 7 meV per GPa, though a soft crystal's error per GPa can be many times that, and those tests say nothing of a magnet's slopes."}, "notes": ["The slopes leave out spin–orbit coupling, which can change them.", "The remaining notes are on the crystal's structure and ground state.", "r²SCAN binds trivalent Yb too weakly, by about 0.6 eV for each Yb atom beyond its usual error, and divalent YbCl₂ by 0.4, in our tests against measurement. It also puts Yb's filled 4f levels too high, which narrows the gap of a compound of divalent Yb or closes it.", "Beside the open 4f shell of trivalent Ce, Eu or Yb, the gap in r²SCAN+U usually opens at the 4f levels, and was 4 to 8 times too narrow in our tests on five oxides.", "r²SCAN+U can choose the wrong magnetic order, or give one to a crystal that really has none.", "With a U, an order of the d orbitals can distort a crystal far more than it really does."], "caution": "Some of these results are doubtful; see the notes after them.", "structure": {"cell": {"a": 6.232, "b": 9.126, "c": 6.285, "beta": 91.11}, "sites": [["Ba", "2a", 0.2363, 0, 0.2676], ["Yb", "2a", 0.2447, 0.2521, 0.7501], ["Fe", "2a", 0.0113, 0.8738, 0.771], ["Fe", "2a", 0.2384, 0.6273, 0.4911], ["Fe", "2a", 0.2845, 0.6313, 0.9715], ["Fe", "2a", 0.4987, 0.8706, 0.7339], ["O", "2a", 0.0279, 0.243, 0.4579], ["O", "2a", 0.0488, 0.7795, 0.0383], ["O", "2a", 0.2254, 0.4968, 0.7379], ["O", "2a", 0.2352, 0.4969, 0.2322], ["O", "2a", 0.2458, 0.0007, 0.7197], ["O", "2a", 0.4356, 0.2199, 0.0527], ["O", "2a", 0.461, 0.7716, 0.4431]], "relaxed_in": "r²SCAN+U (U = 2.5 eV on Fe)", "starting_structure": "a calculated one from the Materials Project"}, "values": {"gap_slope_with_pressure_meV_per_GPa": 6.7, "gap_slope_with_log_volume_eV": -0.77, "least_direct_gap_slope_with_log_volume_eV": -1.0, "log_moment_slope_with_log_volume": 0.09, "hydrostatic_bulk_modulus_GPa": 114}, "ground_state": {"method": "r²SCAN+U", "program": "dft", "energy_above_hull_meV_per_atom": 30, "band_gap_eV": 0.15, "band_gap_with_spin_orbit_eV": 0.16, "magnetic_order": "ferrimagnetic"}, "notes_on_the_results": {"notes": ["With 1% less and more volume (steps of 0.01 in ln V), and the shape and atoms relaxed, in the same magnetic order, the pressure changes by +1.17 and −1.12 GPa, which is a bulk modulus of 114 GPa. Each 1% of volume changes a by 0.47%, b by 0.17% and c by 0.36%, and the angles too.", "The r²SCAN+U gap changes by +8 meV when squeezed and by −7 meV when stretched, so dE/d ln V is −0.77 eV and dE/dP is 6.7 meV per GPa.", "The least direct gap changes by +10 meV when squeezed and by −10 meV when stretched, so its dE/d ln V is −1.00 eV and its dE/dP is 8.8 meV per GPa.", "The integral of the spin density's size, which is 1.30 μB per atom, changes by −0.09% when squeezed and by +0.09% when stretched, so d ln m/d ln V is 0.09.", "Its elastic constants didn't settle whether the structure is mechanically stable, and these results are for it with its symmetry kept.", "A slope of under 1 eV in the volume is within the method's error, so even its sign is unsure.", "The remaining notes are on the crystal's structure and ground state.", "The crystal's relaxation began in space group I-4 with 13 atoms in the primitive cell, and didn't keep that symmetry.", "The lowest calculated mixture of competing phases rests on the fitted energy of Fe, with which that metal's compounds are usually off by 0.1 eV for each of its atoms, and seldom by over 0.3. Alloys and other metal-rich compounds of Fe are left out in r²SCAN+U, and one of them might lower the mixture.", "Against the structure on which the magnetic orders were first compared, the lowest one's relaxation strains the crystal by up to 2.4% and shifts atoms by up to 0.20 Å.", "The ground state's band edges weren't searched for again with spin–orbit coupling, so its gap with that may be too wide."]}, "run_times": {"this_property": ["r²SCAN+U relaxation in a fixed cell, 7 runs (26 atoms, 96 k-points, spin-polarised): from 8.1 min (1 step) to 32 min (9 steps) on 16 vCPUs, summing to 2.5 h.", "r²SCAN+U single point with band energies, 3 runs (26 atoms, 96 k-points, spin-polarised): from 5.3 min to 9.3 min (both of those: bands at 98 k-points) on 16 vCPUs, summing to 20 min.", "Together these used 46 vCPU-hours."]}}